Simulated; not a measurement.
{"formula": "K3NbO(HF2)F5", "space_group": "C2/c", "property": "Bader charges", "method": {"name": "r²SCAN, with Bader's analysis of the density", "program": "our DFT code", "known_error": "In our tests on over 100 crystals, our DFT code's and VASP's mean charges of an element differed by 0.01 e in the median, and by about 0.3 e at most, in perchlorates, where our DFT code's match a calculation with all the electrons."}, "notes": ["Sites are numbered by element in the order of the structure's list, and are given only where an element's atoms differ by 0.05 e or more.", "A Bader charge is not an oxidation state: in a salt it's usually smaller, and in an alloy it also counts how the atoms share the space.", "Our own script averages the atoms' charges, and gives any maximum of the density on a bond between two like atoms of a non-metal or metalloid to those atoms.", "The remaining notes are on the crystal's structure and ground state.", "In a wide-gap oxide of Ti, V, Nb, Ta, Mo or W, the gap in r²SCAN is typically 0 to 15% below the measured edge of absorption, by our tests."], "structure": {"cell": {"a": 8.86, "b": 13.758, "c": 6.832, "beta": 92.94}, "sites": [["K", "4e", 0, 0.1459, 0.25], ["K", "8f", 0.2224, 0.3965, 0.2183], ["Nb", "4e", 0, 0.6707, 0.25], ["O", "4e", 0, 0.5438, 0.25], ["H", "4a", 0, 0, 0], ["F", "4e", 0, 0.822, 0.25], ["F", "8f", 0.0341, 0.3128, 0.4691], ["F", "8f", 0.1267, 0.0111, 0.4994], ["F", "8f", 0.2166, 0.3114, 0.8133]], "relaxed_in": "r²SCAN", "starting_structure": "a calculated one from the Materials Project"}, "values": {"mean_charges_e": {"K": 0.91, "Nb": 2.99, "O": -1.04, "H": 0.73, "F": -0.77}, "charges_of_unlike_sites_e": {"F1": -0.8, "F2": -0.75, "F3": -0.81, "F4": -0.74}, "mean_basin_volumes_Å3": {"K": 19.4, "Nb": 9.0, "O": 20.9, "H": 0.8, "F": 16.7}}, "ground_state": {"method": "r²SCAN", "program": "our DFT code", "energy_above_hull_meV_per_atom": 16, "magnetic_order": "none"}, "run_times": {"this_property": ["Our DFT code, r²SCAN single point with Bader charges (26 atoms, 96 k-points): 14 s on 16 vCPUs (AMD EPYC)."]}}